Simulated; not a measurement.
{"formula": "K3Sb", "space_group": "Fm-3m", "property": "large polarons", "method": {"name": "r²SCAN+rVV10, by Fröhlich's model and Feynman's solution of it, from the band masses, the Born charges and the vibrations at Γ, with the response to a field in r²SCAN", "program": "dft", "known_error": "In our tests on six simple semiconductors and halides, the electrons' coupling lay within 20% of the value that follows from measurements in five (listed by Devreese, arXiv:cond-mat/0004497) and was half of it in CuCl (whose measured phonon we took from memory), and holes, edges of d or f bands and compounds of Pb, Bi or Po weren't tested."}, "notes": ["Spin–orbit coupling is left out. Where an edge is made of the levels of Sb, other than s levels, it can change that carrier's mass severalfold, and the other values change with the mass.", "Masses are in electron masses, at the polar phonons' energy from each band edge, and α is the Fröhlich coupling. The model leaves out short-range forces, which can trap a carrier whatever its α.", "The remaining notes are on the crystal's structure and ground state.", "The gap in r²SCAN+rVV10 is typically 20 to 30% too narrow, by our tests.", "With spin–orbit coupling a gap in r²SCAN+rVV10 is usually too narrow, so it needn't be nearer the real one than the gap without."], "caution": "Some of these results are doubtful; see the notes after them.", "values": {"electron_frohlich_coupling": 1.31, "electron_polaron_binding_meV": 18, "electron_polaron_mass_m_e": 0.21, "hole_frohlich_coupling": 6.64, "hole_polaron_binding_meV": null, "hole_polaron_mass_m_e": null, "mean_longitudinal_polar_phonon_meV": 14}, "structure": {"cell": {"a": 8.382}, "sites": [["K", "4a", 0, 0, 0], ["K", "8c", 0.25, 0.25, 0.25], ["Sb", "4b", 0.5, 0.5, 0.5]], "relaxed_in": "r²SCAN+rVV10", "starting_structure": "a measured one from the Crystallography Open Database"}, "ground_state": {"method": "r²SCAN+rVV10", "program": "dft", "energy_above_hull_meV_per_atom": 0, "magnetic_order": "none"}, "notes_on_the_results": {"notes": ["ε∞ is 5.82 and ε₀ is 14.2, and 1/ε∞ − 1/ε₀, as a mean over directions, is 0.102. The longitudinal polar modes that screen most lie between 12 and 16 meV.", "Electrons, at Γ: the conductivity mass is 0.17, and α uses ⟨√m⟩² = 0.17. Summed over the polar modes, α is 1.31, and with a mean phonon of 14 meV the length √(ħ/2mω) is 41.1 Å. The polaron is bound by 18.2 meV, and its mass is 0.21.", "Holes, at Γ: the conductivity mass is 5.8, and α uses ⟨√m⟩² = 4.2, over 3 bands. Summed over the polar modes, α is 6.64, and with a mean phonon of 14 meV the length √(ħ/2mω) is 8.1 Å. The polaron is bound by 104 meV, and its mass is 72. The bands' mixing, which is left out, would make the polaron heavier. By direction and band, the masses run from about 0.21 to 17 or more, so one mass stands for them only roughly. The polaron's binding and mass count as no value, since so strongly coupled a carrier may well trap itself and hop, which a large polaron's model doesn't describe.", "With so narrow a calculated gap, ε∞ and a light band's mass can be far off, and the polarons' values with them."]}, "run_times": {"this_property": ["r²SCAN+rVV10 finite-difference Γ-point phonons with their ground state, 2 runs (4 atoms): 12 s (6×6×6 k-mesh) and 12 s (9×9×9 k-mesh) on 16 vCPUs (AMD EPYC).", "r²SCAN DFPT permittivity and Born charges with their ground state (4 atoms, 6×6×6 k-mesh, further k-points of its own for the field's response): 18 s on 4 vCPUs (AMD EPYC).", "r²SCAN+rVV10 single point with band energies (4 atoms, 4×4×4 k-mesh, bands at 49 k-points): 6 s on 4 vCPUs (AMD EPYC).", "Together these used 8.0 vCPU-minutes."]}}